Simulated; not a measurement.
{"formula": "C18H16N2O2", "space_group": "P-1", "property": "band gap", "method": {"name": "HSE06, without phonons or spin–orbit coupling, but for the values that name the coupling", "program": "dft", "known_error": ""}, "notes": ["HSE06's band edges were sought on its k-mesh, at points where the ground state's bands lie at or near their edges, and where its own levels pointed to a narrower gap. So a place that symmetry doesn't fix is usually taken from those bands, and is only rough.", "Coordinates of k are in the reciprocal axes of the conventional cell."], "structure": {"cell": {"a": 7.333, "b": 9.826, "c": 10.404, "alpha": 79.22, "beta": 74.16, "gamma": 76.55}, "sites": [["C", "2i", 0.0226, 0.154, 0.1598], ["C", "2i", 0.0503, 0.1519, 0.4206], ["C", "2i", 0.1312, 0.8258, 0.6054], ["C", "2i", 0.145, 0.8245, 0.7369], ["C", "2i", 0.1594, 0.6331, 0.302], ["C", "2i", 0.1695, 0.5348, 0.2193], ["C", "2i", 0.2036, 0.1348, 0.1875], ["C", "2i", 0.2066, 0.7633, 0.2433], ["C", "2i", 0.2184, 0.1331, 0.319], ["C", "2i", 0.2281, 0.5683, 0.0791], ["C", "2i", 0.2392, 0.4636, 0.9943], ["C", "2i", 0.2632, 0.7887, 0.1035], ["C", "2i", 0.3022, 0.4753, 0.8594], ["C", "2i", 0.3154, 0.3652, 0.7799], ["C", "2i", 0.3208, 0.1323, 0.7672], ["C", "2i", 0.3431, 0.3975, 0.6397], ["C", "2i", 0.3492, 0.1562, 0.6278], ["C", "2i", 0.3599, 0.2923, 0.5628], ["H", "2i", 0.0132, 0.1532, 0.0578], ["H", "2i", 0.061, 0.1486, 0.5229], ["H", "2i", 0.1141, 0.6092, 0.4108], ["H", "2i", 0.1327, 0.432, 0.2608], ["H", "2i", 0.2013, 0.8447, 0.3024], ["H", "2i", 0.1901, 0.3683, 0.0484], ["H", "2i", 0.2618, 0.8116, 0.5255], ["H", "2i", 0.3028, 0.8888, 0.0542], ["H", "2i", 0.3151, 0.7662, 0.8585], ["H", "2i", 0.3156, 0.0267, 0.8203], ["H", "2i", 0.3473, 0.571, 0.8026], ["H", "2i", 0.3604, 0.1197, 0.3371], ["H", "2i", 0.3389, 0.158, -0.0007], ["H", "2i", 0.3497, 0.5055, 0.5938], ["H", "2i", 0.3623, 0.0693, 0.5733], ["H", "2i", 0.3827, 0.3149, 0.454], ["O", "2i", 0.3229, 0.8037, 0.7602], ["O", "2i", 0.3677, 0.117, 0.0892], ["N", "2i", 0.2749, 0.6949, 0.0231], ["N", "2i", 0.3042, 0.2328, 0.8419]], "relaxed_in": "r²SCAN+rVV10", "starting_structure": "a measured one from the Crystallography Open Database"}, "values": {"band_gap_eV": 2.98, "gap_type": "indirect", "valence_top_at": "zone-boundary point k = (0.5, 0.5, 0)", "conduction_bottom_at": "Γ", "least_direct_gap_eV": 3.01, "least_direct_gap_at": "near k = (0.18, 0.04, −0.27)", "band_gap_with_spin_orbit_eV": 2.98}, "ground_state": {"method": "r²SCAN+rVV10", "program": "dft", "energy_above_hull_meV_per_atom": 199, "band_gap_eV": 2.15, "magnetic_order": "none"}, "notes_on_the_results": {"notes": ["Spin–orbit coupling doesn't change the gap in r²SCAN on this structure, and so is taken not to change HSE06's.", "The remaining notes are on the crystal's structure and ground state.", "Its volume ends 6% smaller than in the measured structure from which it began. The calculation leaves out thermal and zero-point expansion."]}, "run_times": {"this_property": ["HSE06 single point with band energies (76 atoms, 18 k-points, bands at 8 k-points): 53 s on 32 vCPUs (Intel Xeon).", "r²SCAN single point, 2 runs (76 atoms): 8 s (18 k-points) and 19 s (60 k-points) on 16 vCPUs (AMD EPYC).", "r²SCAN single point with band energies, 2 runs (76 atoms, 18 k-points): 19 s (bands at 45 k-points) and 28 s (bands at 95 k-points) on 16 vCPUs (AMD EPYC).", "r²SCAN+SOC single point with band energies (76 atoms, 18 k-points, with a search for the band edges over many further k-points): 47 s on 16 vCPUs (Intel Xeon).", "Together these used 61 vCPU-minutes.", "Of these, the runs added for a study of the band edges with spin–orbit coupling (methods run: r²SCAN, r²SCAN+SOC) used 32 vCPU-minutes.", "A calculation may also rest on runs that weren't added for it."]}}